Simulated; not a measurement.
{"material": "amorphous C₅₆Si₄₄ at 2.352 g/cm³", "nominal_atomic_percent": {"C": 56.0, "Si": 44.0}, "how_its_cells_were_made": "Learned potentials (NEPs) cooled 6 melts of about 100 atoms (starting temperature 3400 to 3600 K) at 7.6 to 130 K/ps, at the stated density. Of several coolings of each, the amorphous one of lowest energy was annealed by the learned potential PET-MAD. The amorphous ones were 6 from the NEP fitted to PBEsol. VASP, in r²SCAN+rVV10 without spin, then relaxed each glass's atoms at 0 K. Springs hindered gas molecules from forming while it was hot. The density is an input. So fast a quench leaves far more dangling bonds than a real film has, and the composition may really crystallise or unmix.", "cell": "Number 2 of 6. One cell's values scatter about the glass's.", "atoms_in_the_cell": {"C": 56, "Si": 44}, "structure": {"method": "A learned potential's quench, last relaxed in r²SCAN+rVV10 by our DFT code.", "cubic_cell_side_angstrom": 11.045, "positions_angstrom": {"C": [[8.15, 9.68, 1.38], [1.79, 9.83, 6.93], [5.21, 1.97, 9.13], [3.59, 1.48, 6.24], [0.08, 8.31, 1.55], [10.71, 6.05, 7.41], [2.32, 4.5, 8.53], [7.81, 4.82, 3.76], [0.4, 5.66, 10.66], [5.83, 7.24, 3.05], [6.55, 5.26, 7.65], [8.98, 1.0, 0.11], [8.92, 5.05, 9.47], [6.99, 9.98, 2.06], [6.88, 2.04, 5.56], [4.58, 1.12, 1.78], [10.77, 7.23, 6.49], [5.29, 7.16, 1.57], [8.53, 10.52, 0.11], [7.5, 0.65, 10.9], [2.44, 9.37, 9.98], [10.69, 10.92, 8.98], [0.2, 2.88, 10.38], [7.57, 1.88, 2.56], [8.91, 7.93, 3.92], [10.29, 8.05, 9.83], [2.05, 0.06, 4.02], [5.77, 4.73, 10.44], [0.3, 0.98, 5.92], [9.11, 3.87, 1.45], [3.14, 10.6, 10.13], [1.56, 4.0, 5.68], [3.01, 3.28, 0.1], [2.6, 3.04, 3.31], [8.65, 10.63, 6.27], [1.64, 0.66, 1.2], [5.04, 10.38, 4.43], [2.59, 6.76, 2.42], [9.9, 3.12, 7.2], [9.95, 2.77, 4.1], [2.4, 8.19, 10.74], [0.88, 8.52, 4.32], [8.87, 11.04, 4.73], [2.49, 6.85, 6.7], [7.53, 4.83, 6.8], [9.57, 2.02, 7.92], [4.9, 4.38, 5.28], [0.87, 10.02, 3.73], [3.03, 5.85, 3.32], [0.01, 5.72, 3.57], [3.18, 9.55, 1.94], [3.65, 4.25, 8.39], [10.62, 1.73, 3.09], [2.51, 0.71, 9.29], [5.37, 4.22, 2.27], [3.69, 6.54, 6.85]], "Si": [[9.7, 9.67, 9.87], [1.64, 4.72, 3.93], [6.8, 3.94, 5.3], [7.26, 3.73, 2.31], [6.69, 1.04, 9.22], [7.1, 5.18, 9.4], [9.29, 4.78, 7.6], [10.05, 4.35, 10.95], [1.39, 5.25, 7.09], [8.19, 1.67, 4.29], [4.78, 5.08, 7.03], [6.18, 9.18, 3.67], [10.1, 1.57, 9.68], [10.41, 7.31, 4.74], [7.19, 0.67, 6.92], [5.48, 5.5, 0.94], [10.65, 0.23, 4.29], [3.91, 2.95, 1.86], [2.04, 0.28, 5.87], [3.58, 7.9, 1.27], [10.12, 0.35, 7.2], [1.48, 1.56, 2.89], [10.32, 6.38, 9.26], [4.84, 5.49, 3.66], [10.99, 2.79, 5.69], [0.9, 7.27, 2.86], [3.43, 11.04, 0.86], [9.63, 4.45, 3.25], [0.61, 7.54, 10.98], [6.44, 0.7, 1.61], [1.56, 4.26, 10.24], [3.28, 3.12, 5.21], [1.73, 1.82, 10.79], [3.73, 10.69, 3.3], [1.24, 9.87, 1.9], [1.43, 10.3, 8.63], [4.5, 3.5, 9.93], [9.22, 8.21, 2.01], [8.15, 9.37, 4.86], [9.28, 1.98, 1.71], [1.23, 8.29, 6.16], [7.68, 6.65, 3.19], [5.31, 0.67, 5.61], [3.78, 1.52, 8.12]]}}, "density": {"method": "It's an input.", "g_per_cm3": 2.35}, "pressure": {"method": "The static pressure at that density, in r²SCAN+rVV10 by our DFT code.", "known_error": "It was within 1.5 GPa of VASP's in 19 films. It depends on the quench, and isn't a prediction of a deposited film's stress.", "gpa": -6.9}, "thermal_conductivity": {"method": "Calculated by the harmonic theory of Allen and Feldman, in r²SCAN+rVV10 without spin, by our plane-wave PAW DFT code. That relaxed the cell's atoms again at its volume, to 0.003 eV/Å, and found its force constants by perturbation theory, at 500 eV and the k-point (¼, ¼, ¼). They were interpolated to 4×4×4 wavevectors. The long-ranged forces of the Born charges are left out in this cell, where the filled and empty levels at that k-point, which may be a defect's, lie within 0.5 eV, and the levels there are smeared by 0.05 eV. A mode's diffusivity sums its couplings to the others by the heat flux, and we gave that sum's delta function a Gaussian's standard deviation of 1.7 meV, which is four spacings of the lower half of the modes. The modes have Bose–Einstein statistics, and the structure is frozen at every temperature. Anharmonicity, the long free paths of sound waves, any electrons' heat and a film's interfaces are left out.", "known_error": "It failed its check, and can read far too low. For 17 films of silicon nitride, silicon and carbon at room temperature, it gave a median 0.7 of the measured value, and 0.4 to 1.0 for eight in ten. It told them apart no better than one constant does. Hydrogenated silicon came out at a third of the measured value, and a bulk diamond-like carbon at under a tenth. Three carbon films read 0.8 to 1.5 at room temperature, and 0.4 to 0.9 at 100 K.", "cautions": ["Some of these results are doubtful; see the notes after them."], "at_300_k_w_per_m_k": 1.05, "along_x_y_and_z_at_300_k_w_per_m_k": [1.14, 0.985, 1.03], "by_temperature_w_per_m_k": {"100 K": 0.439, "150 K": 0.684, "200 K": 0.856, "250 K": 0.973, "300 K": 1.05, "400 K": 1.15, "500 K": 1.2, "600 K": 1.23}, "notes_on_the_results": {"cautions": ["In this cell, halving or doubling the Gaussian changes the value at 100 K by 18%."]}}, "notes_on_the_results": {"remarks": ["The cells that count have small voids, as 3% of their volume lies over 2.5 Å from any atom."]}, "run_times": ["r²SCAN+rVV10 relaxation, perturbation theory and Allen–Feldman sums in our DFT code (100 atoms): 487 s on 16 vCPUs (AMD EPYC)."]}